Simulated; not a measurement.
{"material": "amorphous Al₈₀B₂₀ oxynitride with 24% N", "nominal_atomic_percent": {"Al": 34.2, "B": 8.55, "N": 13.74, "O": 43.51}, "how_its_cells_were_made": "The learned potential PET-MAD-S 1.6 cooled 6 melts of about 101 atoms (starting temperature 3500 to 4200 K) at 96 to 120 K/ps, with its pressure corrected to DFT's, to 45% of their starting temperature, and then to 300 K in a few ps. VASP, in r²SCAN+rVV10 without spin, then relaxed each glass's atoms and volume at 0 K. Springs kept the hot anions from pairing. So fast a quench leaves more disorder than a real glass has, and the composition may really crystallise or unmix.", "caution": "Some of these results are doubtful; see the notes after them.", "cell": "Number 2 of 6. One cell's values scatter about the glass's.", "atoms_in_the_cell": {"Al": 35, "B": 9, "N": 14, "O": 45}, "structure": {"method": "A learned potential's quench, last relaxed in r²SCAN+rVV10 by our DFT code.", "cubic_cell_side_angstrom": 10.602, "positions_angstrom": {"Al": [[6.02, 0.76, 3.73], [3.47, 3.76, 2.18], [4.52, 6.61, 8.45], [7.93, 4.95, 0.74], [7.81, 5.24, 4.0], [4.96, 1.04, 8.33], [2.25, 5.34, 10.14], [6.72, 7.53, 2.12], [4.07, 7.11, 0.36], [3.58, 9.14, 4.81], [4.81, 6.41, 3.47], [2.16, 3.32, 4.96], [3.41, 1.16, 3.82], [2.81, 2.48, 8.83], [9.87, 5.21, 8.83], [9.87, 4.36, 5.78], [1.68, 5.32, 7.53], [0.67, 0.75, 0.09], [7.39, 9.68, 7.53], [7.67, 1.81, 5.99], [9.78, 1.54, 8.02], [9.75, 0.59, 3.57], [2.44, 6.51, 4.91], [5.12, 3.96, 10.08], [1.01, 8.19, 10.51], [2.1, 8.28, 7.2], [5.8, 9.47, 9.72], [1.72, 10.26, 2.27], [5.49, 3.62, 4.49], [3.81, 1.26, 0.6], [8.42, 7.65, 10.03], [6.06, 7.31, 5.67], [0.58, 9.22, 5.04], [7.92, 9.34, 4.61], [2.14, 0.55, 6.65]], "B": [[0.55, 9.82, 8.31], [10.59, 2.09, 5.8], [7.22, 6.34, 7.99], [9.71, 3.27, 10.23], [5.22, 3.1, 7.17], [6.68, 9.9, 1.86], [9.93, 1.83, 1.76], [2.13, 6.12, 1.84], [8.11, 3.13, 3.17]], "N": [[8.93, 2.07, 2.81], [10.11, 2.24, 0.43], [6.6, 6.59, 3.89], [8.36, 6.29, 8.68], [4.15, 7.35, 4.91], [2.24, 7.04, 0.73], [2.01, 9.73, 3.99], [4.14, 5.54, 9.94], [7.33, 3.37, 4.42], [6.02, 6.43, 7.38], [0.21, 0.69, 2.09], [10.58, 0.22, 9.05], [7.24, 8.63, 6.05], [4.7, 2.94, 8.55]], "O": [[2.29, 1.69, 10.35], [2.28, 4.93, 5.76], [9.21, 2.71, 6.32], [2.24, 4.77, 1.33], [10.47, 0.92, 5.09], [4.32, 2.99, 0.85], [7.51, 8.92, 9.18], [2.13, 4.06, 8.72], [7.66, 6.71, 0.87], [1.28, 8.69, 8.75], [5.77, 10.15, 8.01], [0.86, 6.01, 9.23], [3.18, 1.0, 7.97], [4.68, 10.36, 4.25], [1.26, 7.61, 5.7], [0.43, 3.25, 5.03], [2.92, 6.73, 7.62], [3.26, 0.6, 2.11], [9.22, 5.59, 4.84], [4.91, 0.44, 10.11], [2.76, 1.68, 5.43], [6.37, 9.08, 0.84], [4.96, 7.14, 1.87], [9.62, 3.18, 8.85], [6.74, 4.13, 10.49], [7.23, 9.1, 2.92], [2.56, 2.86, 3.32], [4.9, 3.92, 6.14], [4.55, 4.67, 3.32], [2.19, 6.29, 3.18], [9.52, 4.63, 10.59], [0.73, 9.82, 6.85], [6.09, 2.01, 6.88], [0.74, 1.84, 7.03], [1.57, 9.74, 0.58], [4.97, 2.13, 3.8], [10.57, 5.06, 7.18], [9.62, 9.41, 4.18], [4.66, 8.08, 9.59], [6.38, 0.57, 2.04], [8.33, 0.63, 7.31], [9.93, 8.01, 0.08], [8.09, 4.39, 2.42], [7.49, 0.54, 4.69], [3.14, 9.52, 6.5]]}}, "density": {"method": "The volume that VASP's r²SCAN+rVV10 gave after the learned potential's quench.", "known_error": "It was 4% from the measured density (root mean square) in 45 oxide glasses and dense films.", "g_per_cm3": 2.73}, "thermal_conductivity": {"method": "Calculated by the harmonic theory of Allen and Feldman, in r²SCAN+rVV10 without spin, by our plane-wave PAW DFT code. That relaxed the cell's atoms again at its volume, to 0.003 eV/Å, and found its force constants by perturbation theory, at 500 eV and Γ. They were interpolated to 4×4×4 wavevectors, with the long-ranged forces of the Born charges. A mode's diffusivity sums its couplings to the others by the heat flux, and we gave that sum's delta function a Gaussian's standard deviation of 1.6 meV, which is four spacings of the lower half of the modes. The modes have Bose–Einstein statistics, and the structure is frozen at every temperature. Anharmonicity, the long free paths of sound waves, any electrons' heat and a film's interfaces are left out.", "known_error": "It usually reads low, and it failed its check on films. For about 55 bulk oxide glasses at room temperature, it gave a median 0.8 of the measured value, and 0.65 to 1.1 for eight in ten. About a quarter of those were measured as diffusivities, which we multiplied by our own heat capacities. For 19 oxide and nitride films the median was 0.8 too, but that range was 0.5 to 1.6, and it predicted the changes between one laboratory's films no better than assuming none. In–Zn and In–Ga–Zn oxides read 0.45 to 0.75, and no oxide of Hf or Zr could be checked. Other temperatures are nearly unchecked, and the cold values can be much lower still, as Si₃N₄'s was at 100 K.", "at_300_k_w_per_m_k": 1.22, "along_x_y_and_z_at_300_k_w_per_m_k": [1.07, 1.17, 1.43], "by_temperature_w_per_m_k": {"100 K": 0.488, "150 K": 0.759, "200 K": 0.964, "250 K": 1.11, "300 K": 1.22, "400 K": 1.37, "500 K": 1.45, "600 K": 1.5}}, "dielectric_response": {"method": "Perturbation theory in r²SCAN+rVV10 by our DFT code, on a shifted 2×2×2 mesh, with the ions' part from the harmonic modes at Γ. One soft mode can dominate that part in a cell.", "known_error": "These weren't themselves checked against measurements. In 356 oxide cells both constants were a median 2% above those of a method in VASP, whose static constant erred by about 25% against measured oxides. That one was 1.6 to 1.8 times too high for five of nine films with much La or Zr, and only 0.4 to 0.6 of the four highest measured constants, those of Nb₂O₅, SrTa₂O₆, LaLuO₃ and a bismuth borate.", "electronic_dielectric_constant": 2.88, "static_dielectric_constant": 7.15, "mean_born_charges_e": {"Al": 2.69, "B": 1.97, "N": -2.12, "O": -1.82}}, "notes_on_the_results": {"caution": ["In this cell, as last relaxed in r²SCAN+rVV10 by our DFT code, boron has only two neighbours within 2 Å at 1 of 9 sites. The learned potential's fast quench often leaves such atoms, which a real glass needn't have. In r²SCAN+rVV10, cells with them typically have a harmonic mode at 1,800 to 2,100 cm⁻¹, which cells without them lack."]}, "run_times": ["r²SCAN+rVV10 relaxation, perturbation theory with a field and Allen–Feldman sums in our DFT code (103 atoms): 340 s on 16 vCPUs (AMD EPYC)."]}